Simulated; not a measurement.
{"formula": "Ti2Ir2Au", "space_group": "P4/mbm", "property": "orbital make-up of the electronic states", "method": {"name": "r²SCAN, with Löwdin's projections of the states", "program": "our DFT code", "known_error": "In our tests on 61 crystals, our DFT code and VASP agreed within 0.05 eV on a centre and 1 point on a share nine times in ten, but another choice of orbitals often changes a share by 10 to 60% of itself, and typically moves a centre by 0.1 eV, or by 0.3 for an early metal's d and 0.7 for a metal's p."}, "notes": ["Our DFT code projects the states on free atoms' orbitals, made orthogonal by Löwdin's method, and our own script averages over energy, so counts and shares are approximate.", "A shell's centre is the mean energy of the middle 80% of its filled states, over all its element's atoms, and its marks are the means around their 10% and 90% points. Its count includes its share of the bonds, so a formally empty shell has one too.", "Energies are from the Fermi level, and states are counted down to −12 eV, or −17 for Ti 3d. A shell may have gaps between its marks, so its centre is a mean and needn't be a level. Weight in a distant band can pull a mark far out, and the centre too.", "Densities of states are of both spins, and are converged to about 5%, except beside narrow peaks and in dips. Those at the Fermi level are averaged over about 0.1 eV, so beside a steep edge they take in its tail.", "The rest of the states lies in shells that aren't named, such as most elements' outer s, or in no orbital, as between the atoms. Most metals' empty p shells aren't projected on, so their neighbours' counts and shares take in part of that weight.", "These states are calculated without spin–orbit coupling, which would split Au 5d and Ir 5d."], "structure": {"cell": {"a": 7.356, "c": 2.937}, "sites": [["Ti", "4g", 0.1594, 0.6594, 0], ["Ir", "4h", 0.363, 0.863, 0.5], ["Au", "2b", 0, 0, 0.5]], "relaxed_in": "r²SCAN", "starting_structure": "a calculated one from the Alexandria database"}, "values": {"filled_shells": {"Ti 3d": {"electrons_per_atom": 2.8, "centre_eV": -2.55, "lower_mark_eV": -5.4, "upper_mark_eV": -0.3}, "Ir 5d": {"electrons_per_atom": 8.0, "centre_eV": -3.21, "lower_mark_eV": -5.3, "upper_mark_eV": -1.5}, "Au 5d": {"electrons_per_atom": 9.6, "centre_eV": -4.66, "lower_mark_eV": -5.8, "upper_mark_eV": -2.4}}, "states_at_the_fermi_level_per_eV_per_atom": 0.51, "mean_states_per_eV_per_atom_in_ranges_from_the_fermi_level": {"−1.5 to 0 eV": 0.59, "−0.3 to 0 eV": 0.59, "0 to 0.3 eV": 0.47, "0 to 1.5 eV": 0.66}, "shares_at_the_fermi_level_percent": {"Ti 3d": 60, "Ir 5d": 17, "Au 5d": 2, "the rest": 21}, "states_at_the_fermi_level_per_eV_per_atom_of_its_element": {"Ti 3d": 0.76, "Ir 5d": 0.21, "Au 5d": 0.053}}, "ground_state": {"method": "r²SCAN", "program": "our DFT code", "energy_above_hull_meV_per_atom": 66, "magnetic_order": "none"}, "notes_on_the_results": {"notes": ["Within 1.5 eV of the Fermi level the density of states, per eV and atom and averaged over about 0.1 eV, is highest (0.91) at the lower end of that range. Within 1.5 eV of the Fermi level it is lowest (0.43) at +0.10 eV."]}, "run_times": {"this_property": ["Our DFT code, r²SCAN single point with density of states (10 atoms, 300 k-points, 1,782-point k-mesh for the density of states): 12 s on 16 vCPUs (AMD EPYC)."]}}